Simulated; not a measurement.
{"formula": "Sr2MgGeN", "space_group": "P4/mmm", "property": "optical response and colour of a metal", "method": {"name": "r²SCAN", "program": "dft", "known_error": "In our tests on 21 metals, its reflectance near 633 nm missed the measured one by 4 percentage points in the median, but by 19 to 28 in copper, TiN and AuAl₂, and in an earlier test by 38 in VN."}, "notes": ["The spectrum is that of independent particles, without local fields or spin–orbit coupling. The free electrons' damping isn't calculated, but taken as 0.1 eV. The transitions between bands are smeared by 0.1 eV, and their lifetimes, which would smooth peaks and dips, are left out.", "A reflectance is a flat surface's at normal incidence, and the colour is that of its mirror reflection in daylight. They and ε are means over polarisations. The film is free-standing and has that mean ε, and the sunlight is AM1.5G. The sphere is far smaller than the wavelength, and a value for a range is a mean over photon energy. The dip is the lowest clear local minimum from 390 to 750 nm, and its place is only rough.", "The lowest plasmon is taken as the first energy at which ε₁ rises through zero with an ε₂ under 2, or under 5 if that zero is sharp. The strongest peak of energy loss can lie far higher. Over 8 eV ε₁ often grazes zero, so the plasmon can be many eV wide, and another zero could have counted. Its energy hasn't been tested against measurement."], "structure": {"cell": {"a": 5.364, "c": 4.052}, "sites": [["Sr", "2e", 0, 0.5, 0.5], ["Mg", "1a", 0, 0, 0], ["Ge", "1c", 0.5, 0.5, 0], ["N", "1b", 0, 0, 0.5]], "relaxed_in": "r²SCAN", "starting_structure": "a calculated one from the Alexandria database"}, "values": {"unscreened_plasma_energy_of_free_electrons_eV": 2.77, "least_unscreened_plasma_energy_over_polarisations_eV": 1.61, "polarisation_of_plasmon_and_onset": "along c", "lowest_plasmon_eV": 9.99, "interband_onset_eV": null, "reflectance_percent": {"450 nm": 39, "550 nm": 32, "633 nm": 31, "650 nm": 33}, "permittivity_at_633_nm": {"ε1": 7.4, "ε2": 6.6}, "dip_in_reflectance": {"wavelength_nm": 600, "reflectance_percent": 30}, "interband_ε2": {"0.5 eV": 12, "0.75 eV": 10, "1 eV": 7.4, "1.25 eV": 3.8, "1.5 eV": 3.3, "2 eV": 6.5, "3 eV": 10, "5 eV": 5.1}, "colour_CIELAB": {"L*": 63, "a*": 1, "b*": -9, "C*": 9}, "sunlight_absorbed_by_an_opaque_piece_percent": 61, "daylight_through_a_10_nm_film_percent": 43, "width_of_hyperbolic_range_eV": 0.55, "absorption_of_a_small_sphere_in_water_um2_per_um3": {"400 to 700 nm": 16, "700 to 1350 nm": 10}, "mean_interband_ε2_from_800_to_2500_nm": 7.1}, "ground_state": {"method": "r²SCAN", "program": "dft", "energy_above_hull_meV_per_atom": 132, "magnetic_order": "none"}, "notes_on_the_results": {"notes": ["The free electrons' plasma energy is 2.77 eV (1.6 across c and 4.2 along c). The plasmon is given for light polarised along c, where the crystal conducts best. That polarisation's ε₁ first rises through zero at 1.95 eV, but with an ε₂ of 2.8 that is too damped to count as a plasmon. With such a loss a zero counts only if its width is under a fifth of its energy, and this one's width is 0.65 eV. The lowest zero that is sharp, or has little loss, is the plasmon at 9.99 eV.", "Up to 8 eV, the mean ε₂ of the transitions between bands has local peaks of 12 at 0.5 eV, 12 at 2.6 eV and 7.4 at 4.0 eV. For light polarised along c, the ε₂ of the transitions between bands is already over 1 at 0.3 eV, the lowest energy that is looked at, so no onset is given. A clear window, in which it stays under 1 just above the plasmon, is looked for only where the plasmon lies under 5 eV.", "At 633 nm, by axis, ε is 11 + 8.5i across c and 0.12 + 2.8i along c. Depending on the polarisation, it reflects 36% across c and 22% along c, a contrast of 13 points by the unrounded values.", "Between 0.5 and 5 eV, a small sphere of it in water absorbs with its most prominent peak at 3.40 eV, where its cross-section for each volume is 42 μm² per μm³ and ε is −1.1 + 6.9i for the polarisation that absorbs most. By 5 eV that cross-section has risen further, to 72. The sphere's plasmon needs ε₁ near −3.5 and a small ε₂.", "From 1.03 eV to 1.58 eV the crystal is hyperbolic: ε₁ is negative for one polarisation and positive for another, and in both larger in size than ε₂. The loss matters least at 1.24 eV, where ε is 7.8 + 3.1i across c and −10 + 6.7i along c. Its lower end is set by the positive ε₁, and just beyond it ε is 4.9 + 5.1i across c. Its upper end is set by the negative ε₁, and just beyond it ε is −3.7 + 3.7i along c."]}, "run_times": {"this_property": ["r²SCAN single point with independent-particle optics (5 atoms, 504 k-points, 252-point k-mesh for the optics, 69 bands, k·p interpolation between the k-points): 22 s on 4 vCPUs (AMD EPYC)."]}}